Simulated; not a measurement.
{"formula": "Rh2PdSi", "space_group": "P4/mmm", "property": "plasma frequency and Fermi velocity", "method": {"name": "r²SCAN", "program": "The DFT code and BoltzTraP2 26.3.1", "known_error": "In our tests on 28 metals, its plasma frequencies missed the measured ones by 13% in the median and were mostly too high, most of all in the magnets Fe and FeSn, at 1.7 and 2.6 times the measured."}, "notes": ["BoltzTraP2 interpolated the bands from 845 irreducible k-points. The sums over the Fermi surface are at 300 K, without spin–orbit coupling. The plasma frequency is Drude's, unscreened. All electrons are taken to have one mean free path λ, which isn't calculated. Correlations that make electrons heavier are left out."], "structure": {"cell": {"a": 2.818, "c": 6.829}, "sites": [["Rh", "2g", 0, 0, 0.2942], ["Pd", "1c", 0.5, 0.5, 0], ["Si", "1d", 0.5, 0.5, 0.5]], "relaxed_in": "r²SCAN", "starting_structure": "a calculated one from the Alexandria database"}, "values": {"plasma_frequency_eV": 5.89, "rms_fermi_velocity_1e5_m_per_s": 4.97, "resistivity_times_mean_free_path_1e-16_ohm_m2": 7.61, "lowest_plasma_frequency_eV": 3.65, "highest_plasma_frequency_eV": 6.73, "resistivity_times_mean_free_path_along_best_axis_1e-16_ohm_m2": 5.84, "resistivity_times_mean_free_path_along_worst_axis_1e-16_ohm_m2": 19.2}, "ground_state": {"method": "r²SCAN", "program": "dft", "energy_above_hull_meV_per_atom": 79, "magnetic_order": "none"}, "notes_on_the_results": {"notes": ["The plasma frequency is 6.73 eV in the ab plane and 3.65 along c, with a root mean square of 5.89. On their own k-mesh, these sums have 0.73 states per eV and atom at the Fermi level.", "The resistivity times λ is 5.84 × 10⁻¹⁶ Ω m² in the ab plane and 19.2 along c, with a harmonic mean of 7.61."]}, "run_times": {"this_property": ["r²SCAN single point with band energies, 5 runs (4 atoms, 784 k-points): from 6 s (bands at 135 k-points) to 21 s (bands at 320 k-points) on 4 vCPUs, summing to 78 s.", "BoltzTraP2, band interpolation and Boltzmann transport, 3 runs (4 atoms, 7 bands): from 11 s (135 irreducible k-points) to 17 s (845 irreducible k-points) on 4 vCPUs (AMD EPYC), summing to 39 s.", "Together these used 7.8 vCPU-minutes."]}}